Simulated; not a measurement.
{"formula": "Ba2InTaO6", "space_group": "Fm-3m", "property": "point defect", "of": {"defect": "In vacancy"}, "method": {"name": "HSE06 supercell at one k-point, with the atoms held where r²SCAN left them after a search in PBEsol, and corrected for its size", "program": "VASP 6.6.1, with our DFT code for the band gap and the permittivities, and pydefect 0.10.1 for the correction"}, "notes": ["At a charge of −1 or above, the vacancy's holes can bond the anions around it in many ways. So further starting structures brought those anions together, or moved one towards the empty site. The most promising new structures, if any, were also relaxed in r²SCAN, and count where it finds them clearly lower. A still lower one isn't ruled out.", "Only the nearest neighbours are listed, so longer bonds may be left out.", "The remaining notes are on the crystal's structure and ground state.", "In a wide-gap oxide of Ti, V, Nb, Ta, Mo or W, the gap in r²SCAN is typically 0 to 15% below the measured edge of absorption, by our tests."], "caution": "Some of these results are doubtful; see the notes after them.", "values": {"host_band_gap_eV": 5.88, "stable_charges": null, "transition_levels": [{"charges": "+3/+2", "above_valence_band_eV": 0.8, "below_conduction_band_eV": 5.09}, {"charges": "+2/+1", "above_valence_band_eV": 1.03, "below_conduction_band_eV": 4.85}, {"charges": "+1/0", "above_valence_band_eV": 1.16, "below_conduction_band_eV": 4.72}, {"charges": "0/-3", "above_valence_band_eV": null, "below_conduction_band_eV": null}]}, "structure": {"cell": {"a": 8.305}, "sites": [["Ba", "8c", 0.25, 0.25, 0.25], ["In", "4a", 0, 0, 0], ["Ta", "4b", 0.5, 0.5, 0.5], ["O", "24e", 0.2604, 0, 0]], "relaxed_in": "r²SCAN", "starting_structure": "a calculated one from the Materials Project"}, "ground_state": {"method": "r²SCAN", "program": "our DFT code", "energy_above_hull_meV_per_atom": 0, "magnetic_order": "none"}, "notes_on_the_results": {"notes": ["Charges from +3 to −3 were calculated, in a supercell of 60 atoms whose images lie 10.2 Å apart. There, at one mean-value k-point, away from Γ, VASP relaxed 34 defect structures with PBEsol, and then, with r²SCAN, the best at each charge that the defect held. A relaxation stops, often at its first step in the second functional, once it is predicted to gain under 4 meV more in the first or 8 meV in the second, and that gain is counted. One that runs out of steps may have up to 50 meV left. The size correction (after Kumagai and Oba) uses a static permittivity of 26.", "VASP then ran HSE06 on eight of the defect's structures and on the perfect cell, with the atoms held. Those are the states that were stable in r²SCAN or might become so, and the hybrid hasn't tested any other charge. The valence-band top is the perfect cell's highest level, moved by r²SCAN's step from its k-point to the true top, and the gap of 5.9 eV is HSE06's by our DFT code. These values leave out spin–orbit coupling, which narrows the ground state's gap by 0.05 eV.", "The study in r²SCAN has these doubts. The closed shell at a charge of −1 came out unstable beside a stable open one, from whose structure it wasn't started. So a lower form or spin of it may have been missed, and its energy and levels aren't settled. With the Fermi level at the valence-band top, Ta on In's site and a distant vacancy of Ta together may cost less, so there this vacancy may turn into such a pair. The hybrid ran only on its structures, so a level beside a charge of −1 isn't settled here either.", "A hybrid can put a charge's structures and spins in another order than r²SCAN does, and tends to favour bonds between anions. So any other one that r²SCAN had relaxed was to be repeated too, if by r²SCAN's differences of energy it would come within 0.2 eV of being stable in HSE06, or within 0.8 eV where it has more such bonds than r²SCAN's choice. That added one run, at a charge of +1, but that changes none of the stable states.", "As the Fermi level rises through the gap, the defect's charge seems to go from +3 to +2, then +1, then 0, then −3. (+3/+2) lies 0.80 eV above the valence-band top and 5.09 eV below the conduction-band bottom. (+2/+1) lies 1.03 eV above the valence-band top and 4.85 eV below the conduction-band bottom. (+1/0) lies 1.16 eV above the valence-band top and 4.72 eV below the conduction-band bottom. (0/−3) isn't settled, and came out 1.26 eV above the valence-band top and 4.62 eV below the conduction-band bottom. It takes more than one electron at once (negative U), and there the charge −1 lies 0.80 eV higher and −2 lies 0.42 eV higher.", "At a charge of −3, its 6 nearest O (at first 2.16 Å away) move about 0.1 Å outwards. At a charge of 0, with one unpaired electron and 91% of the atoms' spin on two O, one O atom nearby moves 1.6 Å, and then has 1 O at 1.35 Å. At a charge of +1, one O atom nearby moves 1.9 Å, into the empty site, and then has 2 O at 1.48 Å. At a charge of +2, with one unpaired electron and 90% of the atoms' spin on three O, one O atom nearby moves 1.8 Å towards the site, and then has 2 O at 1.37 Å. At a charge of +3, one O atom nearby moves 2.1 Å, into the empty site, and then has 2 O at 1.42 to 1.49 Å, while one other O atom moves 1.6 Å, and 4 atoms have between them formed 3 O–O bonds of 1.42 to 1.49 Å.", "At a charge of +2, HSE06 leaves a force of 1.9 eV/Å, net of any in the perfect cell, on an atom, so that state might gain up to some tenths of an eV by relaxing.", "Where this defect's charge is +3, +2 or +1, an atom has left its site, or a carrier lies some way off, so the defect has no clear centre. The size correction's point charge is then put at whichever of several places, among the defect's parts, makes the correction largest. One point charge describes so extended a defect only roughly, so those energies and their levels are less sure.", "The charges +2 and +1 are stable by 0.11 eV at most, which is within this method's error, so they may not all be stable. In such a compound of Ta, HSE06's gap may be too wide as well as too narrow, and the levels' depths err with it."], "on_the_method": {"known_error": "This sort of defect wasn't checked systematically, but donors' levels deeper than 0.1 eV were 0.3 eV from measured ones on average, and anion vacancies' 0.5 eV."}}, "run_times": {"this_property": ["Our DFT code, HSE06 single point with band energies (10 atoms, 4×4×4 k-mesh, bands at 1 k-point): 33 s on 16 vCPUs (Intel Xeon).", "Our DFT code, r²SCAN single point with band energies (10 atoms, 5×5×5 k-mesh, bands at 4 k-points): 6 s on 4 vCPUs (Intel Xeon).", "Our DFT code, r²SCAN DFPT Γ-point phonons, permittivity and Born charges with their ground state (10 atoms, 4×4×4 k-mesh, further k-points of its own for the field's response): 30 s on 4 vCPUs (AMD EPYC).", "pydefect, finite-size charge corrections, 49 runs: 1 to 3 s each on 4 vCPUs, summing to 1.7 min.", "Its runs, timed or not, include those on the perfect crystal, and the semilocal search for the defect's structures."]}}